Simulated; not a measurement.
{"material": "amorphous SiO₂/largely crystalline HfO₂ with an oxide layer of 75% Sc and 25% Ta", "family": "dipole layers between amorphous silica and largely crystalline hafnia", "design": {"dopant": "Ta", "codopant": "Sc", "share": 75}, "added_cations_1e14_per_cm2": {"Sc": 5.44, "Ta": 1.81}, "method": "Learned potentials made this structure. NEP89 quenched the two films, and PET-MAD relaxed them, and then, with every mass set to 25 u, melted the middle of the stack at 5000 K, held it at 3200 K for 4.5 ps, cooled it to 1400 K in 9 ps and then to 100 K, and relaxed it. r²SCAN at 500 eV (PAW, Γ point, dipole correction) then relaxed it for up to 12 steps, towards 0.12 eV/Å. Atoms tagged 0 stayed where the potentials put them, and those tagged 2 moved as one body. The undoped stacks' and crystalline oxides' values were calculated beforehand in the DFT code, with the same PAW files. A threshold shift is the vacuum step of a blank, which is the same stack with a layer of HfO₂, less this stack's.", "check_against_measurements": "This method missed its check: for six elements, differences between mean shifts were 0.32 V off, where 0.25 was allowed and predicting no change gives 0.44. That supports a large change's direction, and not its size. The other quantities are unchecked. Measured with Sc alone, in other stacks: −0.05 V for a whole film of its oxide, with fixed charge taken out (Adachi et al., ECS Transactions 11(4), 157, 2007).", "limits": "There is no silicon channel, gate metal or fixed charge, and the layer was put at the interface by hand. The potentials have no explicit long-range electrostatics. PET-MAD's energies favour large dipoles more than r²SCAN's do, so it probably exaggerates differences between layers. The slab's free faces can set its gap. The melt's height is fixed by an assumed volume for each oxide, which the added thickness mostly repeats.", "note": "This is one small glass. Its step scatters from glass to glass by 0.6 to 1.2 V, depending on the layer, so only the mean of many is a prediction. A state's shares are as the DFT code divides it among the atoms, and another division would give other shares.", "zero_of_the_shifts": "The blank only adds HfO₂ to HfO₂, which should shift nothing, yet its vacuum step lies 0.26 ± 0.05 V from that of the stack with no layer, for an unknown cause. So the zero of these shifts is unsure by about that much, and those from the blank were mostly more negative than the measured ones. This layer's mean shift is negative from the blank and positive from the stack with no layer, so the calculation doesn't show which way it moves a threshold.", "threshold_shift_of_all_cells_V": {"mean": -0.131, "standard_error": 0.081, "cells": 126, "mean_from_the_stack_with_no_layer": 0.129}, "r2SCAN": {"vacuum_step_hafnia_less_silica_eV": -1.95, "slab_gap_eV": 3.497, "highest_filled_state_shares": {"Si": 0.02, "O": 0.95, "Hf": 0.0, "Sc": 0.03, "Ta": 0.0}, "lowest_empty_state_shares": {"Si": 0.0, "O": 0.44, "Hf": 0.55, "Sc": 0.0, "Ta": 0.0}, "threshold_shift_V": 0.79, "largest_force_left_eV_per_angstrom": 0.109, "dopants": {"Sc": {"effective_coordination_number": 4.43, "oxygen_bond_angstrom": 2.069, "share_of_its_oxygens_on_Si": 0.4, "share_of_its_oxygens_on_Hf": 0.64}, "Ta": {"effective_coordination_number": 5.55, "oxygen_bond_angstrom": 1.973, "share_of_its_oxygens_on_Si": 0.17, "share_of_its_oxygens_on_Hf": 0.83}}, "Si_O_Si_bridges": 41, "oxygens_on_one_Si": 14, "O_O_bonds": 0}, "structure_from_the_learned_potentials": {"cell_angstrom": [10.5, 10.5, 29.0], "elements": "Si Si O O Si O Si O Si Si O O O O O O Si O O Si O O Si O O O O O Si O O O O Si O O Si Si O O Si O Si Si O O Si Si O O O O O O Si O O O O O O O Si O O Si O Si Si O O Si O O O O O O Hf O Hf O O O Hf O O O O O O O Hf O O Hf O O O Hf O Hf Hf Hf Hf O Hf O Hf Hf O Hf O O O O O Hf O O Hf Hf O O Hf Hf O O O O O O O O O Hf Hf O O O Hf O Hf Hf O Sc O O O Sc Ta O Sc Sc O O Sc O Ta Sc O O O O O O", "tags": "0101000011100001110111100100111111100110000111000101011000111001111011102221111221112111112212221111212212212112212121122121211112111222112111121111111111111111111111", "positions_angstrom": [[4.026, 0.804, 5.988], [8.58, 7.938, 10.425], [7.85, 9.579, 5.142], [8.005, 6.664, 9.637], [6.425, 9.243, 5.9], [7.815, 1.216, 8.356], [9.622, 6.257, 5.818], [5.628, 2.714, 8.636], [4.615, 5.665, 14.136], [2.785, 2.74, 10.461], [0.523, 5.57, 11.586], [0.784, 2.546, 5.298], [5.471, 4.987, 5.349], [0.204, 5.222, 5.117], [9.85, 6.064, 7.436], [5.693, 7.776, 9.522], [6.636, 1.715, 9.417], [1.941, 9.845, 9.35], [6.724, 6.075, 7.41], [6.503, 6.488, 8.985], [10.32, 4.288, 9.457], [3.578, 4.024, 9.936], [0.184, 4.054, 11.024], [9.876, 7.841, 5.471], [8.093, 5.905, 5.308], [5.854, 0.356, 9.776], [2.8, 4.302, 5.237], [1.184, 4.244, 7.31], [8.411, 8.062, 13.48], [7.271, 2.463, 10.692], [1.368, 6.327, 9.146], [2.208, 1.931, 9.183], [8.028, 1.428, 13.038], [4.812, 4.088, 8.904], [5.802, 5.161, 9.563], [3.598, 0.368, 7.522], [8.024, 10.09, 8.266], [0.935, 6.818, 10.638], [3.322, 4.868, 13.657], [4.524, 2.376, 5.832], [1.084, 0.961, 5.601], [5.212, 10.276, 5.516], [9.383, 9.387, 5.712], [0.561, 9.892, 13.377], [9.908, 3.506, 14.836], [3.861, 1.869, 11.265], [1.238, 4.073, 5.698], [2.177, 0.593, 8.311], [4.113, 4.438, 7.489], [5.626, 0.197, 12.465], [6.049, 7.687, 5.502], [3.969, 6.715, 15.35], [2.629, 0.649, 5.12], [8.159, 9.36, 9.726], [8.021, 2.75, 12.111], [6.734, 9.429, 7.502], [9.28, 9.691, 7.317], [1.032, 0.646, 7.188], [7.396, 3.944, 12.974], [1.523, 3.197, 11.333], [2.123, 7.778, 11.132], [10.432, 10.447, 5.019], [4.257, 4.004, 5.932], [9.533, 3.244, 11.744], [10.162, 7.822, 10.532], [2.148, 9.378, 10.883], [1.062, 10.101, 11.848], [0.467, 5.274, 8.33], [4.077, 0.644, 12.284], [8.391, 6.643, 14.201], [3.66, 9.777, 11.38], [6.55, 6.152, 5.815], [5.463, 9.82, 23.169], [7.929, 8.401, 21.826], [2.913, 9.944, 23.282], [2.745, 4.864, 18.538], [3.224, 0.945, 13.573], [0.162, 1.29, 21.235], [5.664, 3.232, 16.398], [10.436, 9.972, 23.325], [9.765, 1.397, 22.972], [2.454, 7.026, 17.229], [0.049, 8.265, 21.229], [9.254, 0.044, 19.038], [9.532, 4.735, 22.839], [1.025, 6.283, 14.902], [1.838, 2.182, 15.516], [6.573, 10.227, 19.586], [5.489, 4.562, 18.117], [0.271, 4.86, 21.176], [3.024, 6.602, 23.21], [7.953, 4.549, 21.655], [4.307, 4.598, 19.7], [0.528, 3.06, 23.119], [8.398, 6.427, 23.3], [6.684, 10.006, 21.599], [5.446, 1.652, 15.206], [6.933, 6.439, 19.711], [5.433, 4.911, 21.285], [3.449, 0.48, 15.523], [5.492, 1.345, 21.363], [5.998, 8.141, 18.878], [4.168, 8.284, 22.72], [1.858, 3.056, 21.593], [4.929, 1.054, 19.083], [2.681, 8.311, 21.306], [1.569, 10.007, 21.676], [3.652, 4.179, 16.335], [4.22, 1.097, 22.973], [0.534, 5.005, 18.838], [1.263, 6.886, 19.536], [9.59, 8.076, 22.877], [0.338, 6.487, 23.181], [8.024, 8.483, 18.414], [2.758, 4.849, 21.365], [1.311, 9.772, 19.599], [5.745, 1.788, 23.981], [9.916, 8.314, 18.995], [3.871, 1.541, 17.333], [8.615, 3.007, 23.681], [6.894, 6.376, 21.782], [7.685, 0.043, 17.694], [8.004, 0.917, 22.251], [9.439, 6.221, 18.559], [4.287, 4.984, 22.874], [5.742, 8.078, 15.263], [2.676, 9.508, 16.804], [5.486, 8.271, 21.058], [4.239, 9.628, 19.051], [3.444, 3.061, 23.044], [6.216, 9.423, 16.973], [4.683, 9.583, 14.816], [4.204, 6.89, 19.021], [5.516, 6.813, 23.157], [2.698, 1.193, 21.452], [1.651, 6.511, 21.612], [1.421, 7.969, 15.763], [9.217, 3.559, 19.006], [5.976, 4.34, 23.661], [1.318, 3.013, 19.544], [10.161, 1.818, 19.217], [3.981, 2.711, 19.734], [2.614, 8.569, 18.661], [6.805, 2.854, 22.741], [7.862, 8.124, 11.895], [6.724, 0.518, 14.111], [1.734, 9.376, 14.359], [5.749, 4.737, 14.935], [7.549, 4.082, 16.562], [2.281, 2.907, 17.528], [4.024, 5.954, 17.174], [5.506, 6.888, 13.527], [8.008, 4.739, 14.606], [7.828, 4.985, 18.404], [0.455, 1.633, 17.442], [5.748, 6.963, 17.065], [1.71, 4.495, 14.907], [8.686, 0.938, 16.142], [10.338, 1.86, 15.535], [5.77, 9.274, 10.785], [0.182, 8.471, 17.228], [9.884, 8.761, 13.474], [7.366, 9.02, 14.314], [0.032, 0.776, 14.013], [0.882, 4.344, 16.998], [6.47, 1.751, 17.963]]}, "structure_after_r2SCAN": {"cell_angstrom": [10.5, 10.5, 29.0], "elements": "Si Si O O Si O Si O Si Si O O O O O O Si O O Si O O Si O O O O O Si O O O O Si O O Si Si O O Si O Si Si O O Si Si O O O O O O Si O O O O O O O Si O O Si O Si Si O O Si O O O O O O Hf O Hf O O O Hf O O O O O O O Hf O O Hf O O O Hf O Hf Hf Hf Hf O Hf O Hf Hf O Hf O O O O O Hf O O Hf Hf O O Hf Hf O O O O O O O O O Hf Hf O O O Hf O Hf Hf O Sc O O O Sc Ta O Sc Sc O O Sc O Ta Sc O O O O O O", "tags": "0101000011100001110111100100111111100110000111000101011000111001111011102221111221112111112212221111212212212112212121122121211112111222112111121111111111111111111111", "positions_angstrom": [[4.026, 0.804, 5.988], [8.58, 7.945, 10.424], [7.85, 9.579, 5.142], [8.006, 6.668, 9.644], [6.425, 9.243, 5.9], [7.815, 1.216, 8.356], [9.622, 6.257, 5.818], [5.628, 2.714, 8.636], [4.608, 5.784, 14.057], [2.779, 2.756, 10.44], [0.54, 5.578, 11.59], [0.784, 2.546, 5.298], [5.471, 4.987, 5.349], [0.204, 5.222, 5.117], [9.85, 6.064, 7.436], [5.709, 7.777, 9.535], [6.638, 1.718, 9.41], [1.94, 9.843, 9.345], [6.724, 6.075, 7.41], [6.508, 6.484, 8.985], [10.318, 4.297, 9.461], [3.566, 4.043, 9.922], [0.186, 4.066, 11.023], [9.876, 7.841, 5.471], [8.093, 5.905, 5.308], [5.868, 0.355, 9.778], [2.8, 4.302, 5.237], [1.184, 4.244, 7.31], [8.399, 8.15, 13.482], [7.265, 2.481, 10.683], [1.367, 6.331, 9.15], [2.198, 1.936, 9.175], [7.967, 1.584, 13.094], [4.813, 4.09, 8.899], [5.806, 5.158, 9.565], [3.598, 0.368, 7.522], [8.024, 10.09, 8.266], [0.94, 6.829, 10.638], [3.321, 4.978, 13.578], [4.524, 2.376, 5.832], [1.084, 0.961, 5.601], [5.212, 10.276, 5.516], [9.383, 9.387, 5.712], [0.542, 9.985, 13.355], [9.844, 3.617, 14.791], [3.874, 1.894, 11.227], [1.238, 4.073, 5.698], [2.177, 0.593, 8.311], [4.113, 4.438, 7.489], [5.62, 0.234, 12.463], [6.049, 7.687, 5.502], [3.956, 6.818, 15.289], [2.629, 0.649, 5.12], [8.172, 9.366, 9.727], [7.988, 2.852, 12.091], [6.734, 9.429, 7.502], [9.28, 9.691, 7.317], [1.032, 0.646, 7.188], [7.374, 4.11, 12.878], [1.517, 3.197, 11.326], [2.115, 7.803, 11.143], [10.432, 10.447, 5.019], [4.257, 4.004, 5.932], [9.523, 3.283, 11.75], [10.161, 7.822, 10.547], [2.134, 9.4, 10.882], [1.04, 10.147, 11.822], [0.467, 5.274, 8.33], [4.079, 0.684, 12.258], [8.358, 6.756, 14.255], [3.64, 9.805, 11.39], [6.55, 6.152, 5.815], [5.416, 9.952, 23.124], [7.882, 8.533, 21.781], [2.866, 10.076, 23.237], [2.703, 4.992, 18.49], [3.222, 1.031, 13.535], [0.113, 1.434, 21.193], [5.623, 3.354, 16.361], [10.389, 10.104, 23.28], [9.718, 1.529, 22.927], [2.415, 7.142, 17.179], [-0.005, 8.369, 21.187], [9.218, 0.186, 19.001], [9.485, 4.867, 22.794], [1.046, 6.38, 14.863], [1.797, 2.313, 15.464], [6.523, 10.36, 19.542], [5.438, 4.696, 18.056], [0.228, 4.995, 21.133], [2.977, 6.733, 23.164], [7.906, 4.681, 21.61], [4.267, 4.746, 19.643], [0.481, 3.192, 23.073], [8.351, 6.559, 23.255], [6.637, 10.137, 21.554], [5.397, 1.77, 15.189], [6.885, 6.566, 19.668], [5.388, 5.03, 21.243], [3.411, 0.579, 15.485], [5.446, 1.477, 21.318], [5.959, 8.275, 18.836], [4.121, 8.415, 22.675], [1.811, 3.188, 21.548], [4.875, 1.181, 19.042], [2.634, 8.442, 21.261], [1.522, 10.139, 21.63], [3.604, 4.298, 16.28], [4.173, 1.229, 22.928], [0.503, 5.142, 18.772], [1.223, 7.021, 19.484], [9.543, 8.208, 22.832], [0.291, 6.619, 23.136], [7.983, 8.617, 18.393], [2.711, 4.98, 21.32], [1.254, 9.879, 19.562], [5.698, 1.919, 23.936], [9.878, 8.449, 18.954], [3.813, 1.649, 17.302], [8.568, 3.139, 23.636], [6.847, 6.507, 21.737], [7.64, 0.177, 17.663], [7.956, 1.049, 22.206], [9.397, 6.347, 18.499], [4.24, 5.116, 22.829], [5.726, 8.182, 15.223], [2.637, 9.607, 16.765], [5.431, 8.404, 21.014], [4.181, 9.76, 19.021], [3.397, 3.193, 22.998], [6.193, 9.554, 16.924], [4.669, 9.685, 14.802], [4.159, 7.013, 18.971], [5.469, 6.945, 23.111], [2.651, 1.324, 21.406], [1.604, 6.643, 21.566], [1.374, 8.075, 15.719], [9.172, 3.688, 18.958], [5.929, 4.472, 23.615], [1.278, 3.147, 19.493], [10.122, 1.959, 19.16], [3.95, 2.859, 19.685], [2.572, 8.679, 18.624], [6.758, 2.986, 22.696], [7.873, 8.155, 11.9], [6.682, 0.614, 14.122], [1.731, 9.493, 14.333], [5.722, 4.862, 14.894], [7.507, 4.19, 16.524], [2.238, 3.028, 17.488], [3.988, 6.077, 17.111], [5.484, 7.015, 13.456], [7.966, 4.832, 14.561], [7.796, 5.119, 18.351], [0.413, 1.772, 17.391], [5.71, 7.091, 17.032], [1.735, 4.592, 14.838], [8.642, 1.058, 16.108], [10.293, 1.979, 15.482], [5.767, 9.277, 10.79], [0.135, 8.586, 17.185], [9.88, 8.838, 13.5], [7.353, 9.124, 14.288], [-0.0, 0.87, 13.974], [0.842, 4.457, 16.951], [6.42, 1.886, 17.936]]}, "run_times": ["melt and quench of 2 cells with the learned potential PET-MAD, 64 runs (166 atoms): 2,144 to 5,477 s each on 4 vCPUs (AMD EPYC, Intel Xeon).", "r²SCAN relaxation, 127 runs (166 atoms): 121 to 1,001 s each on 16 vCPUs (AMD EPYC, Intel Xeon).", "HSE06 single point, 4 runs (166 atoms): 422 to 528 s each on 16 vCPUs (AMD EPYC)."]}